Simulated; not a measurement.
{"title": "HF splitting its H–F bond, from starts over In and PH, on InP(100)-(2×2), ending in P dimers with one H each", "sort": "an etchant's dissociation", "process": "chemical etching, by neutral molecules or atoms in a vacuum, with no ions, light or solvent", "equation": "*PH + HF(g) → F (on 2 In) + *PH–H", "notation": "A star marks an atom that is bound to the rest of the solid, a dot a dangling bond, and (g) one molecule or atom in the gas.", "surface": "InP(100)-(2×2), ending in P dimers with one H each.", "molecules": ["HF, hydrogen fluoride"], "series": [{"series": "A molecule parts over two of the surface's atoms (the proton's relay: none; the surface: InP(100)-(2×2), ending in P dimers with one H each; the atoms to which its halves are drawn: In and PH)", "what_changes": "the etchant", "here": "HF"}, {"series": "A molecule parts over two of the surface's atoms (the etchant: HF; the surface: InP(100)-(2×2), ending in P dimers with one H each; the atoms to which its halves are drawn: In and PH)", "what_changes": "the proton's relay", "here": "none"}], "method": {"slab": "The slab was cut from the bulk crystal, with 9 atomic layers and a back of P dimers with one H each, which fills its bands. The lowest 4 layers and their H are held. For this record DFT relaxed all but the 36 held atoms of the slab's 80 (In₃₂P₄₀H₈), in a periodic cell of 11.77 by 11.77 Å at 90° (1.39 nm²) that is 27.5 Å high.", "dft": "Plane-wave PAW DFT, with a cutoff of 570 eV (around which the plane waves fade out), a 2×2 mesh of k-points shifted from Γ by 0.5 and 0.5 of a step, Gaussian smearing of 0.01 eV and a dipole correction. Each gas is one molecule in a box, at the same cutoff. Structures were converged on r²SCAN+rVV10's own forces, to 0.03 eV/Å unless a doubt says otherwise, by our optimiser, in which a learned potential only chooses the next point. Each energy is then a single point with a search for lower electronic states, magnetic ones included. The values in HSE06-D3(BJ), rev-vdW-DF2, RPBE and ωB97M-V are such single points on r²SCAN+rVV10's structures, and not those methods' own minima or saddles. RPBE has no dispersion term, so can put a state that dispersion binds, as it does a large adsorbed molecule, far too high.", "search": "Paths were searched with the potential PET-MAD (PET-MAD-S 1.6, learned from r²SCAN without spin), with D3(BJ) added. From 2 choices of reacting atoms it relaxed 96 poses with the bonds half made, tried to climb from 3 of them to saddles, and drove the bonds from 10 other starts, and found 12 paths, repeats included. The choices were of these sorts: over two bonded atoms; over two atoms that aren't bonded. 3 of the lowest paths were then tried in DFT. The record gives one that runs downhill from the gas if there is one, and otherwise the lowest, preferring those without side reactions. Each saddle has a negative curvature in DFT, and was followed down on both sides. A lower path, or another reaction altogether, may exist. Any barrier between the gas and the path's start wasn't searched for in DFT. Beside those counts, a second search from 22 new starts, with another learned potential, offered DFT one further path. The path that is given came from it.", "zero_point_terms": "They are harmonic, from the vibrations of 10 atoms at and around the reacting bonds, with all the others held.", "warnings": "The optimiser's points go through the program's interface for dynamics, which can warn of a trajectory's energy whenever the search jumps to an unrelated structure. A real change of electronic state at a given structure shows against its single point, and is then listed as a doubt."}, "known_errors": ["This sort of step hasn't been checked against measurements. Where 17 saddles from the same search were set against experiments, mostly for small molecules on silicon and metals, r²SCAN+rVV10's energy from the gas was off by 0.38 eV on average (70% of their mean size), and too low in 16.", "In a random 44 steps with a whole barrier, a harder search from another seed moved that by a mean 0.04 eV (3%), and lowered no highest saddle by over 0.05 eV, but in two it found only a barrier 0.3 or 0.5 eV (5 or 48%) higher. Of eight with a partial or stray path, it lowered one by 1.05 eV (75% of those barriers' mean). Of 11 with no barrier, it gave a saddle in one. ", "Energies are electronic ones, extrapolated to no smearing, with no zero-point, thermal or entropy terms and no spin–orbit coupling. They hold for this slab and coverage, and the slab's size wasn't varied for this case."], "reacting_bonds": {"mechanism_searched": "The molecule's F is drawn towards In, but may end elsewhere. Its H goes to PH.", "site_and_mechanism": "over two bonded atoms", "bonds_to_form": ["P69–H82"], "bonds_to_break": ["F81–H82"], "pairs_that_the_search_drew_together": ["In57–F81"]}, "outcome": "One saddle was found on the path.", "values": [{"quantity": "barrier", "definition": "The energy of the saddle less that of the path's start.", "eV": {"r²SCAN+rVV10": 0.59, "HSE06-D3(BJ)": 0.73, "rev-vdW-DF2": 0.58, "RPBE": 0.64, "ωB97M-V": 0.72}, "agreement": "The slab's 4 methods with dispersion span 0.15 eV, or 25% of r²SCAN+rVV10's value.", "zero_point_term_to_add_eV": {"r²SCAN+rVV10": -0.04}}, {"quantity": "saddle's energy from the gas", "definition": "The energy of the saddle less that of the reactants apart. It's negative where the saddle lies below the gas's level.", "eV": {"r²SCAN+rVV10": 0.21, "HSE06-D3(BJ)": 0.38, "rev-vdW-DF2": 0.25, "RPBE": 0.49, "ωB97M-V": 0.38}, "agreement": "The slab's 4 methods with dispersion agree on the sign, and span 0.17 eV, or 81% of r²SCAN+rVV10's value. RPBE, without dispersion, has the same sign as r²SCAN+rVV10.", "zero_point_term_to_add_eV": {"r²SCAN+rVV10": 0.0}}, {"quantity": "reverse barrier", "definition": "The energy of the saddle less that of the path's end.", "eV": {"r²SCAN+rVV10": 0.86, "HSE06-D3(BJ)": 0.73, "rev-vdW-DF2": 0.77, "RPBE": 0.75, "ωB97M-V": 0.95}, "agreement": "The slab's 4 methods with dispersion span 0.22 eV, or 26% of r²SCAN+rVV10's value.", "zero_point_term_to_add_eV": {"r²SCAN+rVV10": 0.0}}, {"quantity": "adsorption energy", "definition": "The energy of the path's start less that of the reactants apart. It's negative where the gas binds, before it reacts. Only places near the reacting sites were searched.", "eV": {"r²SCAN+rVV10": -0.38, "HSE06-D3(BJ)": -0.35, "rev-vdW-DF2": -0.33, "RPBE": -0.15, "ωB97M-V": -0.34}, "agreement": "The slab's 4 methods with dispersion agree on the sign, and span 0.05 eV, or 13% of r²SCAN+rVV10's value. RPBE, without dispersion, has the same sign as r²SCAN+rVV10.", "zero_point_term_to_add_eV": {"r²SCAN+rVV10": 0.05}}, {"quantity": "reaction energy", "definition": "The energy of the path's end less that of the reactants apart. It's negative where the step releases energy. The product is the minimum in which this path ends, and may not be the lowest.", "eV": {"r²SCAN+rVV10": -0.66, "HSE06-D3(BJ)": -0.35, "rev-vdW-DF2": -0.52, "RPBE": -0.26, "ωB97M-V": -0.58}, "agreement": "The slab's 4 methods with dispersion agree on the sign, and span 0.31 eV, or 47% of r²SCAN+rVV10's value. RPBE, without dispersion, has the same sign as r²SCAN+rVV10.", "zero_point_term_to_add_eV": {"r²SCAN+rVV10": 0.01}}], "rate_constants": {"about": "log₁₀ of rates in s⁻¹ over one saddle at one site, by harmonic transition-state theory. Each takes its method's energies, and r²SCAN+rVV10's quantum vibrations of the atoms that the zero-point terms cover, with those under 50 cm⁻¹ raised to that. The spread is that of the methods with dispersion. It isn't the whole error, since tunnelling, other paths, anharmonic motion and the other atoms' entropy are left out. None is given where a barrier is too low for the theory, or from a molecule that the method binds by under 3kT. They haven't been checked against measurements, and aren't rates of growth or etching.", "tables": [{"of": "From the gas over the saddle. It's for a free site and an ideal gas at 1 Torr, and holds while adsorbed molecules mostly desorb again. None is given where they would mostly fill the site.", "rates": [{"celsius": 25, "log10_per_second": {"r²SCAN+rVV10": -0.4, "HSE06-D3(BJ)": -3.4, "rev-vdW-DF2": -1.2, "RPBE": -5.2, "ωB97M-V": -3.3}, "spread_in_decades": 3.0}, {"celsius": 250, "log10_per_second": {"r²SCAN+rVV10": 0.9, "HSE06-D3(BJ)": -0.7, "rev-vdW-DF2": 0.5, "RPBE": -1.8, "ωB97M-V": -0.7}, "spread_in_decades": 1.6}, {"celsius": 600, "log10_per_second": {"r²SCAN+rVV10": 1.7, "HSE06-D3(BJ)": 0.7, "rev-vdW-DF2": 1.5, "RPBE": 0.1, "ωB97M-V": 0.8}, "spread_in_decades": 1.0}]}, {"of": "From the path's start over the saddle. The molecule can desorb instead, so this doesn't rank gases by how readily they react.", "rates": [{"celsius": 25, "log10_per_second": {"r²SCAN+rVV10": 2.6, "HSE06-D3(BJ)": 0.2, "rev-vdW-DF2": 2.8, "RPBE": 1.7, "ωB97M-V": 0.5}, "spread_in_decades": 2.6}, {"celsius": 250, "log10_per_second": {"r²SCAN+rVV10": 6.5, "HSE06-D3(BJ)": 5.1, "rev-vdW-DF2": 6.6, "RPBE": null, "ωB97M-V": 5.2}, "spread_in_decades": 1.5}, {"celsius": 600, "log10_per_second": {"r²SCAN+rVV10": 8.5, "HSE06-D3(BJ)": 7.7, "rev-vdW-DF2": 8.5, "RPBE": null, "ωB97M-V": 7.7}, "spread_in_decades": 0.8}]}, {"of": "Backwards from the path's end over the saddle.", "rates": [{"celsius": 25, "log10_per_second": {"r²SCAN+rVV10": -2.3, "HSE06-D3(BJ)": -0.1, "rev-vdW-DF2": -0.8, "RPBE": -0.4, "ωB97M-V": -3.9}, "spread_in_decades": 3.8}, {"celsius": 250, "log10_per_second": {"r²SCAN+rVV10": 3.9, "HSE06-D3(BJ)": 5.1, "rev-vdW-DF2": 4.7, "RPBE": 5.0, "ωB97M-V": 3.0}, "spread_in_decades": 2.1}, {"celsius": 600, "log10_per_second": {"r²SCAN+rVV10": 7.2, "HSE06-D3(BJ)": 7.9, "rev-vdW-DF2": 7.7, "RPBE": 7.8, "ωB97M-V": 6.6}, "spread_in_decades": 1.3}]}]}, "notes": ["A separate search over sites and conformers found no product of this equation alone that lies more than 0.05 eV below this path's."], "states": {"about": "All of these are r²SCAN+rVV10's, unless a key names another method. An atom's number is its place in the cell, and a bonded neighbour is any atom within about 1.3 times the sum of the covalent radii, which at a saddle can be a mere contact. Energies count from the surface before the step, with any arriving gas far away. An imaginary wavenumber is from DFT's curvature along a direction that the optimiser's model gave, so its size is a lower limit. Stiff vibrations are the harmonic ones above 1300 cm⁻¹, of the atoms around the reacting bonds alone. Bader's charges are left out where their basins were doubtful, and on a slab with covalent bonds between like atoms, where their signs can mislead. Löwdin's are on another scale, and are too positive by the electrons that their orbitals miss, as their mean shows. A slab's gap and edges are those of the whole thin slab at its k-points, surface states and underside included, so they aren't the material's own. Those points omit Γ, so they can overstate even the slab's gap, and serve only to compare states. Where a molecule has no bound empty level, its LUMO is a state of its box. The dipole is the whole cell's, and is positive where its positive end is on top.", "in_order": [{"state": "the surface before the step", "is": "a minimum", "stiff_vibrations_per_cm": [2394], "bonded_neighbours_Å": {"In57": "P54 2.54, P70 2.57, P49 2.61, P69 2.64", "P69": "H79 1.42, P66 2.24, In64 2.64, In57 2.64"}, "loewdin_charges_e": {"In57": 0.3, "P69": 0.06, "mean of all atoms": 0.03}, "gap_eV": {"r²SCAN+rVV10": 1.31, "HSE06-D3(BJ)": 1.73}, "band_edges_from_the_vacuum_eV": {"r²SCAN+rVV10": {"highest_filled": -5.02, "lowest_empty": -3.7}, "HSE06-D3(BJ)": {"highest_filled": -5.25, "lowest_empty": -3.52}}, "dipole_e_Å": 0.02}, {"state": "the arriving gas", "is": "a molecule of HF", "lengths_Å": {"F81–H82": 0.92}, "stiff_vibrations_per_cm": [4095], "bonded_neighbours_Å": {"F81": "H82 0.92", "H82": "F81 0.92"}, "loewdin_charges_e": {"F81": -0.46, "H82": 0.53, "mean of all atoms": 0.04}, "homo_lumo_gap_eV": {"r²SCAN+rVV10": 9.73, "HSE06-D3(BJ)": 10.74}}, {"state": "the path's start", "is": "a minimum", "energy_eV": -0.38, "lengths_Å": {"P69–H82": 3.98, "F81–H82": 0.94, "In57–F81": 3.25}, "stiff_vibrations_per_cm": [2397, 3578], "bonded_neighbours_Å": {"In57": "P54 2.54, P70 2.57, P49 2.59, P69 2.63", "P69": "H79 1.42, P66 2.24, In57 2.63, In64 2.64", "F81": "H82 0.94", "H82": "F81 0.94"}, "loewdin_charges_e": {"In57": 0.31, "P69": 0.07, "F81": -0.46, "H82": 0.46, "mean of all atoms": 0.03}, "gap_eV": {"r²SCAN+rVV10": 1.32, "HSE06-D3(BJ)": 1.74}, "dipole_e_Å": -0.03}, {"state": "the saddle", "is": "a saddle", "energy_eV": 0.21, "lengths_Å": {"P69–H82": 1.87, "F81–H82": 1.03, "In57–F81": 2.36}, "angles_deg": {"F81–H82–P69": 161}, "imaginary_wavenumber_per_cm": 42, "stiff_vibrations_per_cm": [2057, 2385], "bonded_neighbours_Å": {"In57": "F81 2.36, P70 2.53, P49 2.54, P54 2.55", "P69": "H79 1.42, P66 2.22, In64 2.64", "F81": "H82 1.03, In57 2.36", "H82": "F81 1.03"}, "loewdin_charges_e": {"In57": 0.49, "P69": -0.06, "F81": -0.44, "H82": 0.35, "mean of all atoms": 0.03}, "gap_eV": {"r²SCAN+rVV10": 1.33, "HSE06-D3(BJ)": 1.75}, "dipole_e_Å": -0.08, "other_bonds_since_the_reactants": "In57–P69 parted"}, {"state": "the path's end", "is": "a minimum", "energy_eV": -0.66, "lengths_Å": {"P69–H82": 1.42, "F81–H82": 2.89, "In57–F81": 2.16}, "stiff_vibrations_per_cm": [2372, 2387], "bonded_neighbours_Å": {"In57": "F81 2.16, P54 2.52, P49 2.55, P70 2.58", "P69": "H79 1.42, H82 1.42, P66 2.21, In64 3.02", "F81": "In57 2.16, In64 2.23", "H82": "P69 1.42"}, "loewdin_charges_e": {"In57": 0.56, "P69": 0.23, "F81": -0.53, "H82": 0.04, "mean of all atoms": 0.03}, "gap_eV": {"r²SCAN+rVV10": 1.34, "HSE06-D3(BJ)": 1.76}, "dipole_e_Å": 0.08, "other_bonds_since_the_reactants": "In64–F81 formed, and In57–P69 parted"}]}, "structures": {"about": "Positions in Å of the reacting groups and the atoms that hold them, with the vacuum along +z. The minima and saddles are r²SCAN+rVV10's. The slab is periodic in its plane, so two bonded atoms may be printed a cell apart.", "the path's start": "P49 7.36 4.40 16.12; P54 4.41 7.36 15.60; In57 5.81 6.11 17.30; In64 2.69 3.01 17.38; P66 2.12 6.73 18.89; P69 3.68 5.17 18.53; P70 6.73 7.98 18.81; H79 4.05 4.87 19.86; F81 7.59 5.17 19.86; H82 7.29 6.06 19.93", "the saddle": "P49 7.47 4.39 16.02; P54 4.42 7.24 15.73; In57 6.20 6.22 17.25; In64 2.64 3.13 17.44; P66 1.83 6.89 18.97; P69 3.24 5.18 18.99; P70 6.76 8.05 18.89; H79 2.81 4.59 20.20; F81 6.07 4.72 19.07; H82 5.09 5.00 19.23", "the path's end": "P49 7.48 4.36 16.02; P54 4.35 7.31 15.67; In57 5.95 6.04 17.16; In64 2.81 3.20 17.49; P66 1.42 7.30 19.01; P69 2.53 5.44 19.48; P70 6.66 7.86 18.85; H79 1.90 5.12 20.71; F81 4.66 4.41 17.76; H82 3.74 5.92 20.05"}, "run_times": ["search for the step's paths with the learned potential PET-MAD and D3(BJ) (82 atoms): 2,354 s on 16 vCPUs (AMD EPYC).", "starts for a second search with the learned potential PET-MAD and D3(BJ) (82 atoms): 244 s on 8 vCPUs (AMD EPYC).", "searches for saddles and their ends with a learned potential, and not DFT (82 atoms): 56 s on one shared H100.", "single points on a second search's paths with the learned potential PET-MAD and D3(BJ) (82 atoms): 26 s on 4 vCPUs (AMD EPYC).", "r²SCAN+rVV10 relaxation, with the learned potential PET-MAD choosing the steps, 5 runs (80 to 82 atoms): 49 to 254 s each on 16 vCPUs (AMD EPYC, AMD EPYC 9755, Intel Xeon, Intel Xeon 6975P-C).", "r²SCAN+rVV10 single point, with a search for lower electronic states, 8 runs (80 to 82 atoms): 110 to 416 s each on 16 vCPUs (AMD EPYC, Intel Xeon).", "r²SCAN+rVV10 relaxation of a molecule in the DFT code, with the learned potential PET-MAD choosing the steps (2 atoms): 11 s on 8 vCPUs (AMD EPYC).", "r²SCAN+rVV10 single point of a molecule in the DFT code, with a search for lower electronic states (2 atoms): 17 s on 8 vCPUs (AMD EPYC).", "r²SCAN+rVV10 search for saddles and their ends in the DFT code, with the learned potential PET-MAD choosing the steps (82 atoms): 1,520 s on 16 vCPUs (Intel Xeon 6975P-C).", "search for the lowest product with the learned potential PET-MAD and D3(BJ) (82 atoms): 179 s on 16 vCPUs (Intel Xeon).", "rev-vdW-DF2 single point of a molecule in the DFT code, with a search for lower electronic states (2 atoms): 9 s on 8 vCPUs (AMD EPYC).", "RPBE single point of a molecule in the DFT code, with a search for lower electronic states (2 atoms): 6 s on 8 vCPUs (AMD EPYC).", "HSE06-D3(BJ) single point of a molecule in the DFT code, with a search for lower electronic states (2 atoms): 12 s on 8 vCPUs (AMD EPYC).", "ωB97M-V single point of a molecule in the DFT code, with a search for lower electronic states (2 atoms): 30 s on 8 vCPUs (AMD EPYC).", "rev-vdW-DF2 single point, with a search for lower electronic states (80 atoms): 245 s on 16 vCPUs (Intel Xeon).", "RPBE single point, with a search for lower electronic states (80 atoms): 96 s on 16 vCPUs (Intel Xeon).", "HSE06-D3(BJ) single point, with a search for lower electronic states (80 atoms): 1,014 s on 16 vCPUs (AMD EPYC).", "ωB97M-V single point, with a search for lower electronic states (80 atoms): 4,513 s on 16 vCPUs (Intel Xeon).", "rev-vdW-DF2 single points on 3 structures in the DFT code, with a search for lower electronic states (82 atoms): 489 s on 16 vCPUs (Intel Xeon).", "RPBE single points on 3 structures in the DFT code, with a search for lower electronic states (82 atoms): 385 s on 16 vCPUs (Intel Xeon).", "HSE06-D3(BJ) single points on 3 structures in the DFT code, with a search for lower electronic states (82 atoms): 6,502 s on 16 vCPUs (Intel Xeon).", "a run of the DFT code that needed more memory (82 atoms): 18,518 s on 16 vCPUs (Intel Xeon).", "ωB97M-V single points on 3 structures in the DFT code, with a search for lower electronic states (82 atoms): 224 s on one H100.", "r²SCAN+rVV10 force constants by finite differences in the DFT code, 4 runs (80 to 82 atoms): 570 to 3,194 s each on 16 vCPUs (AMD EPYC, AMD EPYC 9755, Intel Xeon).", "r²SCAN+rVV10 force constants by finite differences in the DFT code (2 atoms): 25 s on 8 vCPUs (AMD EPYC)."]}